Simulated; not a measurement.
{"material": "amorphous TiO₂", "defect": "Sn in place of Ti", "method": "These results are calculated by density functional theory, in the hybrid HSE06 unless a key names another functional. The film is modelled by 6 periodic cells, with no surface, which were chosen from 8 for a low energy and a wide gap. First the learned potential PET-MAD-S 1.6 quenched them from the melt at about 50 K/ps, with springs to keep hot anions from pairing. r²SCAN then aged each by keeping whichever of over 100 local disturbances lowered it, and r²SCAN+rVV10 relaxed it to zero stress. Plain r²SCAN then relaxed its atoms once more. Each site is a random Ti atom of a cell. The film only relaxes about the defect, and isn't melted or annealed with it, so an impurity that was there during growth may be bonded otherwise. Our plane-wave PAW DFT code relaxed each charge at fixed volume and spin, first in r²SCAN (500 eV) from distorted starts and from the neighbouring charges' structures, and then in HSE06 (450 eV) from the best of those, at Γ. Spin–orbit coupling and zero-point motion are left out. Charged cells have Kumagai and Oba's correction, and vertical levels that of Gake et al., both in our own code, with the film's dielectric constants from perturbation theory in r²SCAN, at Γ in one to three of its cells.", "known_error": "In our tests, mostly on vacancies, H and main-group guests in oxides and nitrides, a site's thermodynamic level in HSE06 moved by 0.05 eV in VASP at the same structures (root mean square), by 0.2 in a cell four times as large, and by 0.2 with 60% more starts, which moved a mean of six sites by 0.1. Most hardly moved, and a few by 1 eV or more. Those starts moved HSE06's vertical levels by 0.4 eV, and formation energies in both HSE06 and r²SCAN by 0.2, apart from two sites in Si₃N₄. Where we compared them, HSE06's gaps of such cells lay from about 1.5 eV under measured ones (SiO₂ and AlN) to about 1 over (Nb₂O₅), so whether a level near an edge is in a real film's gap isn't settled.", "check_against_measurements": "In HSE06, eleven vertical levels in amorphous oxides were 0.9 eV from measured absorption, photoemission and detrapping energies (root mean square), which misses our bar of 0.6, though an absorption also has the attraction that these leave out. The error in a change was 1.2 eV, against 2.1 for predicting none. HSE06's thermodynamic levels in two silicate glasses failed against redox potentials in melts: under 80% of pairs were in order, and changes were worse than predicting none. A melt compensates each charge and these cells don't, and the errors follow the defect's charge, by about 1 eV for each unit.", "definitions": "A level is the Fermi level at which two relaxed charges are equal in energy, whatever barrier lies between them. A vertical level keeps the atoms of its first charge, and has no attraction between electron and hole. Each method's edges are its own highest filled and lowest empty levels of the same cell with nothing added. They can be tail states, and they and the film's own traps can lie on the miscoordinated atoms that a fast quench leaves. U is the level at which a charge gains an electron less that at which it loses one. It is given only at sites where every carrier is on or beside the defect, and the spin on the Sn changes in both steps with no bond between anions made or broken, so its mean needn't be the difference of the mean levels. A carrier counts as spread if under about half of it lies in a sphere of 15 atoms' volume. So small a cell can't hold a shallow, hydrogen-like state. A state with no unpaired electron is spin-restricted. Each method has its own state of each charge, which is the lowest that it found, except that one with a spread carrier has to be 0.7 eV lower to count, and one with a carrier trapped elsewhere 0.5 eV. Charges that weren't tried can be lower, as the film itself can trap further carriers. A bond is any contact within 0.45 Å of the covalent radii's sum that no third atom bridges at over 80°. Formation energies have the Fermi level at the method's own valence edge, and exchange atoms with grey Sn and ω-Ti. They leave out what the glass itself gained, where undoing the defect shows a gain. If the Sn held all the change, its formal valence would be the charge plus 4. An atom's spin or share is that in its Voronoi cell.", "charges_tried": ["+1", "0", "−1", "−2"], "site": "6 of 6", "place_angstrom": [5.65, 1.98, 4.56], "bonds_of_the_Ti_that_was_there_in_r2scan": "O at 1.91, O at 1.94, O at 1.96, O at 1.97, O at 1.99, O at 2.05, O at 2.52 Å", "the_host_cells_atoms_by_number_of_bonds_in_r2scan": {"O": {"2": 15, "3": 45, "4": 12}, "Ti": {"5": 8, "6": 23, "7": 5}}, "structure_before_relaxing_made_from_the_r2scan_host": {"lattice_angstrom": [[10.582, -0.169, -0.152], [-0.168, 10.951, 0.12], [-0.153, 0.122, 10.548]], "positions_angstrom": {"O1": [-0.01, 3.15, 8.22], "O2": [9.37, 5.27, 8.88], "O3": [4.66, -0.02, 1.69], "O4": [3.52, 3.83, 6.7], "O5": [1.16, 2.45, 2.52], "O6": [7.96, 3.39, 7.78], "O7": [9.93, 7.89, 6.51], "O8": [0.43, 7.26, 8.75], "O9": [1.83, 9.92, 9.15], "O10": [1.32, 9.81, 6.56], "O11": [4.61, 10.17, 10.16], "O12": [5.74, 5.97, 4.16], "O13": [5.62, 3.78, 8.56], "O14": [8.03, 3.57, 0.27], "O15": [0.67, 0.61, 4.63], "O16": [9.16, 1.46, 3.09], "O17": [7.42, 1.65, 5.21], "O18": [1.47, 5.74, 0.22], "O19": [4.72, 2.76, 0.78], "O20": [10.18, -0.33, 0.87], "O21": [1.76, 2.77, 5.14], "O22": [5.36, 8.09, 8.54], "O23": [0.26, 4.29, 3.61], "O24": [9.64, 9.71, 8.53], "O25": [5.68, 10.99, 4.35], "O26": [4.63, 3.5, 3.89], "O27": [6.1, 4.71, 1.46], "O28": [6.47, 1.17, 0.17], "O29": [2.71, 4.11, 1.88], "O30": [10.23, 8.82, 3.35], "O31": [8.55, 1.42, 9.38], "O32": [7.33, 10.29, 2.22], "O33": [3.77, 10.02, 7.43], "O34": [6.11, 7.77, 0.71], "O35": [7.59, 6.44, 2.45], "O36": [2.42, 8.8, 2.45], "O37": [0.41, 1.0, 9.59], "O38": [1.6, 11.02, 2.26], "O39": [7.51, 7.66, 5.13], "O40": [1.88, 4.78, 8.23], "O41": [8.64, 7.13, 0.03], "O42": [3.81, 5.35, 9.89], "O43": [2.73, 7.62, 7.74], "O44": [9.64, 6.5, 4.27], "O45": [8.19, 5.31, 6.35], "O46": [0.36, 5.3, 6.32], "O47": [4.0, 1.53, 8.75], "O48": [7.36, 9.68, 10.12], "O49": [9.75, 5.23, 1.09], "O50": [1.84, 1.57, 7.21], "O51": [6.51, 9.68, 6.74], "O52": [2.88, 5.04, 4.55], "O53": [3.11, 10.13, 4.9], "O54": [6.7, 5.86, 9.69], "O55": [5.56, 5.92, 6.8], "O56": [6.58, 1.99, 2.82], "O57": [8.51, 10.13, 4.84], "O58": [3.34, 1.38, 3.77], "O59": [4.65, 8.32, 5.73], "O60": [1.79, 7.45, 5.09], "O61": [7.66, 7.31, 7.89], "O62": [5.93, 3.48, 5.94], "O63": [0.57, 8.12, 0.8], "O64": [5.29, 8.68, 2.81], "O65": [2.96, 7.82, 10.3], "O66": [0.15, 3.09, 0.41], "O67": [2.66, 1.29, 0.13], "O68": [7.97, 4.11, 4.16], "O69": [9.87, 2.75, 5.64], "O70": [4.68, 1.25, 6.09], "O71": [1.31, 6.26, 2.64], "O72": [4.0, 6.35, 1.9], "Ti73": [6.78, 5.05, 8.0], "Ti74": [7.83, 5.43, 0.76], "Ti75": [2.17, 0.76, 5.47], "Ti76": [6.95, 7.91, 9.56], "Ti77": [10.16, 6.58, 10.28], "Ti78": [2.37, 7.3, 1.41], "Ti79": [6.58, 2.72, 1.18], "Ti80": [0.74, 4.36, 1.75], "Ti81": [4.63, 4.91, 5.28], "Ti82": [11.09, 9.3, 1.92], "Ti83": [7.84, 5.87, 4.22], "Ti84": [0.95, 1.36, 0.87], "Ti85": [4.27, 4.63, 0.94], "Ti86": [-0.04, 2.32, 4.13], "Ti87": [3.79, 9.01, 8.99], "Ti88": [0.86, 6.01, 4.39], "Ti89": [5.02, 10.27, 5.98], "Ti90": [7.78, 0.33, 3.63], "Ti91": [4.69, 2.73, 7.41], "Ti92": [8.13, 3.26, 5.85], "Ti93": [9.2, 3.14, 9.23], "Ti94": [3.24, 10.59, 3.04], "Ti95": [9.7, 6.07, 7.18], "Ti96": [6.29, 7.83, 6.63], "Ti97": [2.78, 3.29, 3.62], "Ti98": [9.21, 8.47, 4.88], "Ti99": [4.68, 1.02, -0.04], "Ti100": [2.35, 6.23, 9.11], "Ti101": [1.21, 3.59, 6.98], "Ti102": [0.48, 9.05, 8.02], "Ti103": [9.09, -0.21, 9.76], "Ti104": [2.06, 0.79, 8.9], "Ti105": [2.75, 8.54, 6.1], "Ti106": [5.65, 6.99, 2.47], "Ti107": [5.99, 9.63, 1.24], "Sn108": [5.65, 1.98, 4.56]}}, "gap_in_hse06_ev": 4.19, "gap_in_r2scan_ev": 2.93, "levels": [{"charges": "+1/0", "above_valence_edge_in_hse06_ev": 1.16, "below_conduction_edge_in_hse06_ev": 3.02, "above_valence_edge_in_r2scan_ev": 0.49, "notes_on_hse06": ["Here a carrier lies mainly on the film's atoms beyond the defect's first neighbours at charge +1, in a trap that the film has anyway or that the defect made."]}, {"charges": "0/−1", "above_valence_edge_in_hse06_ev": 3.47, "below_conduction_edge_in_hse06_ev": 0.72, "above_valence_edge_in_r2scan_ev": 2.9, "notes_on_hse06": ["Here a carrier lies mainly on the film's atoms beyond the defect's first neighbours at charge −1, in a trap that the film has anyway or that the defect made."]}, {"charges": "−1/−2", "above_valence_edge_in_hse06_ev": 3.51, "below_conduction_edge_in_hse06_ev": 0.67, "above_valence_edge_in_r2scan_ev": 2.99, "notes_on_hse06": ["Here a carrier lies mainly on the film's atoms beyond the defect's first neighbours at charge −1 and −2, in a trap that the film has anyway or that the defect made."]}], "states_in_hse06": [{"charge": "+1", "unpaired_electrons": 1, "carriers": "some trapped elsewhere in the film", "lowest_of_the_charges_tried_at_fermi_levels": "below 1.16 eV", "formation_energy_in_r2scan_ev": 4.66, "correction_included_in_hse06_ev": 0.08, "bonds_of_the_added_Sn": "O at 2.01, O at 2.03, O at 2.05, O at 2.06, O at 2.13, O at 2.16, O at 2.31 Å", "atoms_with_most_spin": [{"atom": "O13", "spin": 0.56, "from_the_added_atom_angstrom": 4.5, "bonds": "Ti at 1.89, Ti at 1.95 Å"}, {"atom": "O6", "spin": 0.43, "from_the_added_atom_angstrom": 4.4, "bonds": "Ti at 1.97, Ti at 2.06, Ti at 2.12 Å"}], "other_minima": [{"uncorrected_energy_over_this_in_hse06_ev": 0.6, "unpaired_electrons": 1}, {"uncorrected_energy_over_this_in_hse06_ev": 0.93, "unpaired_electrons": 1, "carriers": "on or beside the defect"}], "unpaired_electrons_tried_in_either_method": [1], "starts": {"HSE06": 3, "r²SCAN": 9}, "largest_force_ev_per_angstrom": 0.036, "relaxed_positions_of_atoms_that_moved_over_0.15_angstrom": {"O1": [-0.17, 3.21, 8.17], "O6": [7.8, 3.44, 7.81], "O13": [5.87, 3.73, 8.52], "O26": [4.54, 3.62, 3.83], "Ti73": [6.99, 5.23, 8.0], "Ti88": [1.01, 6.02, 4.38], "Sn108": [5.52, 1.97, 4.41]}}, {"charge": "0", "unpaired_electrons": 0, "lowest_of_the_charges_tried_at_fermi_levels": "above 1.16 eV and below 3.47 eV", "formation_energy_in_r2scan_ev": 5.14, "bonds_of_the_added_Sn": "O at 2.00, O at 2.04, O at 2.06, O at 2.06, O at 2.08, O at 2.19, O at 2.37 Å", "unpaired_electrons_tried_in_either_method": [0], "starts": {"HSE06": 1, "r²SCAN": 7}, "largest_force_ev_per_angstrom": 0.016}, {"charge": "−1", "unpaired_electrons": 1, "carriers": "some trapped elsewhere in the film", "lowest_of_the_charges_tried_at_fermi_levels": "above 3.47 eV and below 3.51 eV", "formation_energy_in_r2scan_ev": 8.04, "correction_included_in_hse06_ev": -0.04, "bonds_of_the_added_Sn": "O at 2.00, O at 2.04, O at 2.06, O at 2.06, O at 2.08, O at 2.20, O at 2.42 Å", "atoms_with_most_spin": [{"atom": "Ti81", "spin": 0.88, "from_the_added_atom_angstrom": 3.2, "bonds": "O at 2.01, O at 2.04, O at 2.05, O at 2.07, O at 2.14, O at 2.16 Å"}], "unpaired_electrons_tried_in_either_method": [1], "starts": {"HSE06": 2, "r²SCAN": 11}, "largest_force_ev_per_angstrom": 0.019, "relaxed_positions_of_atoms_that_moved_over_0.15_angstrom": {"O26": [4.51, 3.6, 3.88], "O52": [2.65, 5.02, 4.56], "O61": [7.74, 7.49, 7.9]}}, {"charge": "−2", "unpaired_electrons": 2, "carriers": "some trapped elsewhere in the film", "lowest_of_the_charges_tried_at_fermi_levels": "above 3.51 eV", "formation_energy_in_r2scan_ev": 11.03, "correction_included_in_hse06_ev": -0.03, "bonds_of_the_added_Sn": "O at 2.00, O at 2.04, O at 2.05, O at 2.07, O at 2.08, O at 2.20, O at 2.38 Å", "atoms_with_most_spin": [{"atom": "Ti81", "spin": 0.88, "from_the_added_atom_angstrom": 3.2, "bonds": "O at 2.01, O at 2.04, O at 2.05, O at 2.06, O at 2.14, O at 2.15 Å"}, {"atom": "Ti101", "spin": 0.83, "from_the_added_atom_angstrom": 5.2, "bonds": "O at 1.93, O at 1.99, O at 2.05, O at 2.09, O at 2.18, O at 2.24, O at 2.37 Å"}], "other_minima": [{"uncorrected_energy_over_this_in_hse06_ev": 1.0, "unpaired_electrons": 0}], "unpaired_electrons_tried_in_either_method": [0, 2], "starts": {"HSE06": 2, "r²SCAN": 19}, "largest_force_ev_per_angstrom": 0.046, "relaxed_positions_of_atoms_that_moved_over_0.15_angstrom": {"O26": [4.52, 3.61, 3.87], "O52": [2.63, 4.98, 4.58], "O61": [7.74, 7.49, 7.91]}}]}